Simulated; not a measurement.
{"formula": "HfNi14Ga", "space_group": "P4/mmm", "property": "relaxed structure and formation energy", "method": {"name": "r²SCAN", "program": "dft", "known_error": "On magnetic metals in our tests, it missed measured formation enthalpies by 0.08 eV per atom and volumes by 2% on average. Its competing phases and elements may have used any of our builds. Put on one zero, their energies agreed within 0.13 meV per atom in nine of ten, but about one magnetic run in fifty ended in another state."}, "notes": ["A learned potential took the relaxation's first steps, and DFT finished it. No distortion of lower symmetry was looked for, except any that an order of spins or orbitals brings, so the crystal may be unstable against one.", "The values with spin–orbit coupling rest on a further run, with no atom moved and the spins started along c. All the others leave it out.", "The hull is built from a list of measured and predicted phases of these elements, in the same method. Most of those were relaxed by a learned potential and then loosely by DFT, which in a few left the potential's cell as it was.", "In our tests the cohesive energies of 22 transition metals missed by 0.4 eV per atom on average, and a compound carries its elements' errors in proportion.", "The states at the Fermi level are averaged over about 0.1 eV.", "A label such as Ni1 counts that element's sites, in the structure's order.", "The formation energy is relative to hcp Hf, ferromagnetic fcc Ni and α-Ga.", "Our list of phases has no other structure of this formula, so none was compared.", "r²SCAN can give a metal moments that are too large, or that the real one lacks, and can choose the wrong order."], "caution": "Some of these results are doubtful; see the notes after them.", "structure": {"cell": {"a": 5.025, "c": 7.111}, "sites": [["Hf", "1a", 0, 0, 0], ["Ni", "1b", 0, 0, 0.5], ["Ni", "1d", 0.5, 0.5, 0.5], ["Ni", "2e", 0, 0.5, 0.5], ["Ni", "2f", 0, 0.5, 0], ["Ni", "8r", 0.2538, 0.2538, 0.262], ["Ga", "1c", 0.5, 0.5, 0]], "relaxed_in": "r²SCAN", "before_relaxation": {"source": "a calculated one from the Alexandria database", "space_group": "P4/mmm", "cell": {"a": 5.084, "c": 7.166}, "sites": [["Hf", "1a", 0, 0, 0], ["Ni", "1b", 0, 0, 0.5], ["Ni", "1d", 0.5, 0.5, 0.5], ["Ni", "2e", 0, 0.5, 0.5], ["Ni", "2f", 0, 0.5, 0], ["Ni", "8r", 0.2535, 0.2535, 0.2609], ["Ga", "1c", 0.5, 0.5, 0]]}}, "values": {"formation_energy_eV_per_atom": -0.131, "energy_above_hull_meV_per_atom": 63, "cohesive_energy_eV_per_atom": 4.78, "band_gap_eV": 0.0, "states_at_fermi_level_per_eV_per_atom": 1.08, "unenhanced_sommerfeld_coefficient_mJ_per_K2_per_mol_of_atoms": 2.54, "density_g_per_cm3": 9.89, "volume_Å3_per_atom": 11.22, "magnetic_order": "ferromagnetic", "kind_of_order_is_decided_in_this_method": false, "net_moment_μB_per_formula_unit": 7.29, "formation_energy_with_spin_orbit_eV_per_atom": -0.132, "band_gap_with_spin_orbit_eV": 0.0, "states_at_fermi_level_with_spin_orbit_per_eV_per_atom": 1.08, "dimensions_of_bonding": 3, "is_polar": false, "nearest_neighbours_Å": {"Ni–Ni": 2.43, "Hf–Ni": 2.51, "Ni–Ga": 2.51}, "neighbours": {"Hf": "12 Ni (4 at 2.51 and 8 at 2.59 Å) [cuboctahedron]", "Ni1 and Ni3": "12 Ni at 2.45 to 2.51 Å [cuboctahedron]", "Ni2": "12 Ni (8 at 2.43 and 4 at 2.51 Å) [cuboctahedron]", "Ni4": "2 Hf at 2.51 Å, 2 Ga at 2.51 Å and 8 Ni at 2.57 Å [cuboctahedron]", "Ni5": "10 Ni at 2.43 to 2.57 Å, 1 Ga at 2.56 Å and 1 Hf at 2.59 Å [cuboctahedron]", "Ga": "12 Ni (4 at 2.51 and 8 at 2.56 Å) [cuboctahedron]"}, "shortest_distances_of_other_pairs_Å": {"Hf–Ga": 3.55}, "lowest_mixture_of_other_formulas": [{"formula": "Ni", "share_of_atoms": 0.5}, {"formula": "Ni3Ga", "space_group": "Pm-3m", "share_of_atoms": 0.25, "formation_energy_eV_per_atom": -0.278, "structure_is_from": "the Materials Project"}, {"formula": "HfNi3", "space_group": "R-3m", "share_of_atoms": 0.25, "formation_energy_eV_per_atom": -0.498, "structure_is_from": "the Materials Project"}], "energy_above_that_mixture_meV_per_atom": 63}, "notes_on_the_results": {"notes": ["The magnetic order is undecided, since the lowest states are too close to rank with confidence."]}, "run_times": {"relaxation_and_ground_state": ["The learned potential PET-OMat, first guess at the structure, which DFT may not use (16 atoms): 8 s on 4 vCPUs (AMD EPYC).", "r²SCAN single point, 16 runs (16 atoms): from 12 s (64 k-points, spin-polarised) to 1.8 min (245 k-points, spin-polarised, light settings) on 4 vCPUs, summing to 17 min.", "r²SCAN single point, 45 runs (spin-polarised): from 13 s (16 atoms, 245 k-points, light settings) to 3.6 min (32 atoms, 588 k-points) on 16 vCPUs, summing to 44 min.", "r²SCAN relaxation, 2 runs (spin-polarised): 31 s (16 atoms, 216 k-points, 5 steps) and 42 s (32 atoms, 128 k-points, 4 steps) on 16 vCPUs.", "r²SCAN single point (16 atoms, 245 k-points, spin-polarised, light settings): 10 min on 4 vCPUs (Intel Xeon).", "r²SCAN single point, 4 runs (16 atoms, 245 k-points, spin-polarised, light settings): 4.8 to 8.7 min each on 32 vCPUs (Intel Xeon), summing to 25 min.", "r²SCAN single point, 5 runs (16 atoms, 245 k-points, spin-polarised, light settings): 3.6 to 12 min each on 16 vCPUs (Intel Xeon), summing to 38 min.", "r²SCAN single point, with its SCF unconverged, 2 runs (16 atoms, 245 k-points, spin-polarised, light settings): 5.8 to 9.8 min each on 16 vCPUs.", "r²SCAN single point, with its SCF unconverged (16 atoms, 245 k-points, spin-polarised, light settings): 23 min on 4 vCPUs (Intel Xeon).", "r²SCAN single point with band energies (16 atoms, 1,176 k-points, bands at 144 k-points, spin-polarised): 2.4 min on 16 vCPUs (Intel Xeon).", "r²SCAN single point with density of states (16 atoms, 108 k-points, 864-point k-mesh for the density of states, spin-polarised): 26 s on 16 vCPUs (Intel Xeon).", "r²SCAN+SOC single point with density of states (16 atoms, 108 k-points, 864-point k-mesh for the density of states): 2.7 min on 16 vCPUs (Intel Xeon).", "Together these used 45 vCPU-hours."]}}